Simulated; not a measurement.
{"formula": "HfTi3O8", "space_group": "P-1", "property": "point defect", "of": {"defect": "Nb on Ti's site", "site": ["Ti", "2i", 0.2372, 0.7901, 0.0265]}, "method": {"name": "r²SCAN supercell at one k-point, searched from several starting structures in PBEsol, relaxed in VASP, given its energies by single points in our DFT code, corrected for its size, and set against HSE06's band edges", "program": "VASP 6.6.1 for the supercells' structures, with our DFT code for their energies, our DFT code for the band edges and the permittivity, and pydefect 0.10.1 for the correction", "known_error": "Twenty donors' levels were 0.15 eV from measured ones on average, but the seven deeper than 0.1 eV were 0.4 off and the worst 1.4; formation energies were 0.5 eV off for Schottky and Frenkel pairs, nearly all in halides, and a like calculation of neutral oxygen vacancies was 0.8 eV off. All those tests but the oxygen vacancies' had VASP's energies for the supercells, and not our DFT code's. The cells weren't relaxed again in our DFT code, which would usually change the energies only slightly."}, "notes": ["Where Nb has a partly filled d or f shell, its levels are less sure, since r²SCAN misplaces such a shell.", "Only the nearest neighbours are listed, so longer bonds may be left out. In such a compound of Ti, HSE06's gap may be too wide as well as too narrow, and the levels' depths err with it. The edges' error also passes into the formation energies of charged states, and of those with a shallow or localised carrier.", "The remaining notes are on the crystal's structure and ground state.", "The gap in r²SCAN is typically 20 to 30% too narrow, by our tests."], "caution": "Some of these results are doubtful; see the notes after them.", "values": {"host_band_gap_eV": 4.06, "stable_charges": [1], "further_charges_may_be_stable": true, "transition_levels": [], "formation_energy_with_fermi_level_at_valence_band_top_eV": {"+1": -3.48}, "formation_energy_with_fermi_level_in_mid_gap_eV": -1.45, "growth_for_these_energies": {"favours_the_defect": "most", "chemical_potentials_from_elements_at_0_K_eV": {"Nb": -2.4, "Ti": -3.81}, "in_equilibrium_with": ["the phases into which the crystal would decompose, in its place", "solid HfO₂ from the Materials Project", "solid Ti₁₅NbO₃₂ from the Materials Project"]}}, "structure": {"cell": {"a": 4.891, "b": 5.16, "c": 9.853, "alpha": 91.16, "beta": 90.99, "gamma": 99.23}, "sites": [["Hf", "2i", 0.2148, 0.2923, 0.228], ["Ti", "2i", 0.2172, 0.2761, 0.7245], ["Ti", "2i", 0.2349, 0.7904, 0.5234], ["Ti", "2i", 0.2372, 0.7901, 0.0265], ["O", "2i", 0.0377, 0.0412, 0.3764], ["O", "2i", 0.0461, 0.0427, 0.8702], ["O", "2i", 0.0598, 0.5562, 0.3781], ["O", "2i", 0.0687, 0.5327, 0.881], ["O", "2i", 0.4231, 0.6312, 0.6524], ["O", "2i", 0.4411, 0.1368, 0.5934], ["O", "2i", 0.4409, 0.6567, 0.1605], ["O", "2i", 0.4441, 0.1448, 0.0863]], "relaxed_in": "r²SCAN", "starting_structure": "an ordered model of a disordered alloy, made by putting other elements into a structure from the Materials Project or the Crystallography Open Database and relaxing it with the learned potential PET-OMat"}, "ground_state": {"method": "r²SCAN", "program": "our DFT code", "energy_above_hull_meV_per_atom": 50, "magnetic_order": "none"}, "notes_on_the_results": {"notes": ["Charges from +1 to −1 were calculated, in a supercell of 96 atoms whose images lie 10.3 Å apart. There, at one mean-value k-point, away from Γ, VASP relaxed ten defect structures with PBEsol, and then, with r²SCAN, the best at each charge that the defect held. A relaxation stops, often at its first step in the second functional, once it is predicted to gain under 4 meV more in the first or 8 meV in the second, and that gain is counted. One that runs out of steps may have up to 50 meV left. The size correction (after Kumagai and Oba) uses a static permittivity of 20 to 37 by axis. Of three sites it is on the one that is lowest at a charge of +1, by 0.08 and 0.20 eV in PBEsol. Its other charges were started only there, and on another site its levels may differ.", "Aligned by the mean electrostatic potential, HSE06's valence-band top lies 0.63 eV below r²SCAN's, and its conduction-band bottom 0.57 eV above r²SCAN's, whose gap is 2.85 eV with the supercell's settings. These values leave out spin–orbit coupling, which hardly changes the ground state's gap. Unless it is said below, a deep level stays put while those edges move, so its depth changes by that edge's shift.", "The formation energies and levels are from single points in our DFT code with r²SCAN, at the same k-point, on the structures that VASP relaxed: the perfect cell's and the defect's at a charge of +1, and also as the trapped electron distorts it. The elements' energies are our DFT code's too, as the chemical potentials are. The structures, the spins, the orbitals that decide which states count and the relaxation that follows a capture are VASP's. So are r²SCAN's own gap and band edges above, and the energy by which the perfect crystal traps a carrier, which therefore compares only roughly with the energies here.", "It isn't known whether the defect can turn negative.", "At a charge of +1, it has 7 O at 1.92 to 2.24 Å, where Ti had 7 O at 1.85 to 2.32 Å. At a charge of 0 the defect has the localised electron. 78% of its orbital is on one Ti. The Ti's 7 bonds to O, of 1.88 to 2.27 Å, change by between −0.04 and +0.08 Å.", "These energies put the crystal 50 meV per atom above its competing phases of other formulas, so it is taken as level with them, which narrows the chemical potentials' range or fixes them.", "The following capture's numbers are only for information, and aren't settled, since the energy of one of its two charges isn't. At a charge of 0 the defect can capture a hole from the valence-band top, which frees 3.64 eV. The atoms then move, by 1.1 amu^½ Å in mass-weighted distance, and give 0.58 eV to phonons, so the emission peaks at 3.06 eV. Of that relaxation, 0.22 eV is the correction for the cell's size, mostly for the ions' polarisation beyond it. The motion and its forces are only those within the cell. By the forces that set off that motion, the phonons' mean energy is 81 meV, and so the Huang–Rhys factor is 7.2. That makes the band 0.51 eV wide at half its height in the cold, and 0.53 eV at 300 K. The two states' parabolas cross 4.0 eV up, which is the classical barrier to capture without light. Any error in HSE06's gap passes into these energies.", "An electron traps itself beside it by 0.47 eV, and in the perfect crystal by 0.32 eV, both by VASP, so the defect hardly binds it, and the energy and levels at a charge of 0 aren't counted.", "These numbers aren't settled, and are only for information. With the Fermi level at the valence-band top, the formation energy came out at 0.16 eV at a charge of 0. A localised carrier's energy is from an orbital of the distorted cell without it, and moves with its band edge from r²SCAN to HSE06. Counted from the valence-band top, the runs put the level (+1/0) at 3.64 eV.", "O₂ is taken as no richer than at 1000 K and 1 bar, and all else is at 0 K. With the Fermi level less than 3.48 eV above the valence-band top its energy is below zero, so it would form until it had pushed the Fermi level back. No growth is in equilibrium with so unstable a crystal. Its own atoms' chemical potentials are on average 0.05 eV higher than those that are used, and one element's may be several times that, which would shift the formation energies, but not the levels."]}, "run_times": {"this_property": ["Our DFT code, r²SCAN single point, 4 runs: from 13 s (24 atoms, 40 k-points) to 70 s (96 atoms, 1 k-point, charged cell) on 4 vCPUs, summing to 2.7 min.", "Our DFT code, HSE06 single point with band energies (24 atoms, 50 k-points, bands at 5 k-points): 3.5 min on 16 vCPUs (AMD EPYC).", "Our DFT code, r²SCAN single point with band energies (24 atoms, 96 k-points, bands at 4 k-points): 9 s on 16 vCPUs (AMD EPYC).", "Our DFT code, r²SCAN single point with band energies (24 atoms, 96 k-points, bands at 14 k-points): 78 s on 4 vCPUs (Intel Xeon).", "Our DFT code, r²SCAN DFPT Γ-point phonons, permittivity and Born charges with their ground state (24 atoms, 64 k-points, 64-point k-mesh for the density and further k-points of its own for the field's response): 1.7 min on 16 vCPUs (AMD EPYC).", "pydefect, finite-size charge corrections, 18 runs: 2 to 4 s each on 4 vCPUs, summing to 48 s.", "Its runs, timed or not, include those on the perfect crystal, and any on an element, but not those behind its hull of competing phases."]}}